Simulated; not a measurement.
{"property": "capture of carriers at a defect's level", "host": "3C-SiC", "formula": "SiC", "space_group": "F-43m", "defect": "a vacancy of Si", "symbol": "v_Si", "level": "(+1/0)", "series": ["Capture at the levels of v_Si in 3C-SiC", "Capture at the (+1/0) level of v_Si in 3C-SiC, alone and with a neighbouring defect", "Capture at the (+1/0) level of defects on a site of Si in 3C-SiC", "Capture at the (+1/0) level of a vacancy on a group-IV site, in several hosts"], "method": "Every value is calculated by DFT, and not measured, in our plane-wave PAW DFT code. Each is under its method's name: the screened hybrid HSE06; DD-r²SCAN, which is r²SCAN with a share of 1/ε∞ = 0.153 of unscreened exact exchange; the middle-range hybrid HISS; or plain r²SCAN, whose gap is too narrow. The cell has 216 sites, on r²SCAN's lattice, with a shifted 2×2×2 k-mesh and smooth cutoffs centred on 390 eV (HSE06, DD-r²SCAN, HISS and r²SCAN). Each charge's start came from a search of many sites, shapes and spins in r²SCAN and HSE06, on an earlier build. HSE06 relaxed those starts. To find two states that a downhill path joins, one charge's structure is then given the other charge and relaxed. Each method relaxed both states at those spins, and followed each along the line through the minima, with closed shells kept unpolarised. Lower electronic states were searched for at both minima's structures, and not at the other points. The points take a looser SCF tolerance than the default, which moved a test's energy by under 0.2 meV. Where the carrier leaves its orbital on the defect, the difference of the two curves is extended as a straight line. Levels have Kumagai and Oba's correction (Phys. Rev. B 89, 195205), and count from that method's own band edges. The ions beyond the cell are added, as a second vibration that a point charge displaces, to the relaxation energies, Huang–Rhys factors, light, barriers and cross-sections. Cross-sections follow Alkauskas, Yan and Van de Walle (Phys. Rev. B 90, 075202), on each method's anharmonic curves. All take HSE06's electron–phonon coupling with the bands within 26 meV of the edge, uncorrected for the cell's charge, and a point charge's Sommerfeld factor at HSE06's harmonic mean mass. That analysis is by our own code. There is no spin–orbit coupling, dispersion term, vibrational entropy or narrowing of the gap by vibrations.", "lab_check": {"result": "This kind missed most of the marks that were set before it was compared with measurements. Only its levels passed. The figures are HSE06's, mostly for Si, Ge and GaN, and no gate oxide or silicon nitride was checked.", "levels": "Passed in HSE06 and DD-r²SCAN, and missed in the other two. 55 of 57 were found, and missed by 0.13 eV on average (10% of the gap), and by up to 0.67. DD-r²SCAN's missed by 0.13, HISS's by 0.18 and r²SCAN's by 0.28. Differences within a host missed by 0.14 eV, which is 90% of their mean size, though those over 0.2 eV had the right sign in 93% of pairs. The only three in oxides (Ga₂O₃ and ZnO) were all about 0.4 eV too shallow (34 to 71% of their depth). HSE06's gaps of GaN and AlN are 8% too narrow, and the other hybrids' 5 to 16% too wide. Oxides' gaps may be further off.", "relaxation_energies": "Missed. 20 were too large by 0.17 eV on average (53% of the measured mean), as an offset and not a factor, and the other hybrids' were larger still. In GaN about 0.07 eV of that comes from how the measured ones are defined. Changes within a host were good to 28%, and those over 0.1 eV had the right sign in 96% of pairs. Ten phonon energies were 37% too low, largely as they leave out the ions beyond the cell.", "light": "Missed. All 16 energies were too low, by 0.45 eV on average (17%; DD-r²SCAN's missed by 12% and HISS's by 11%) and by up to 1.3 in ZnO, though changes over 0.2 eV within a host all had the right sign. Ten widths in GaN were within 11% on average, but their order was unreliable.", "cross_sections": "Missed badly. 30 of 44 got a value. The 16 that release under three times their relaxation energy were off by a median factor of 10, and by up to 10⁵. The other 14 were off by a median factor of about 6,000, and by up to 10¹⁰ or more, nearly all too low, as were all 7 at attractive centres.", "barriers": "Missed. The cross-sections' own had a value for only 11, which missed by 0.02 eV on average, or as much as their size. Of the 16 classical barriers on the curves, 8 were under 0.1 eV, and the rest were 0.12 to 2.3 eV. So a high barrier or a small cross-section here doesn't show that the real capture is slow."}, "known_error": "A random sample, of 69 levels of 25 defects, was repeated in HSE06 in a cell about twice as large, at one k-point. In gaps over 2 eV the levels moved by 0.3% of the gap on average, the relaxation energies by 1.5% of their mean and the barriers by 5% of theirs. In narrower gaps those were 1.3%, 7% and 27%, the last mostly in a few cases. Cross-sections typically moved under twofold, but at worst by over 10⁵ (in Ge). By the later, fuller set of those repeats, about one in nine distances between the minima, and one in seven Huang–Rhys factors, moved by 10% or more. Searching 26 crossings in all coordinates changed their barriers by about 20% of their mean, and lowered 5 by over 0.1 eV. In a small cell, VASP's HSE06 repeated 172 sums of the two relaxation energies to 0.3% of their mean in the wider gaps, and to 0.5% in the narrower. In one more it ended in another electronic state, and was 55% higher. A barrier that rests on an extended curve is rough. Searching 61 defects again, with three times the random moves, found a lower state at 7 of their 183 stable charges (4%).", "definitions": "Q is the mass-weighted distance along the straight line from the higher charge's minimum (x = 0) to the lower's (x = 1). A charge's relaxation energy is its energy at the other's structure above its own minimum. Its phonon energy is from the cell's curvature along Q about that minimum, and its Huang–Rhys factor counts the phonons in its relaxation. A barrier on the curves is the least classical energy at which the two states meet, with the carrier at its band's edge. Tunnelling or a crossing off the line can make a real activation energy far lower, and a repulsive centre's field adds to it. Marcus's is (released − λ)²/4λ, for the mean relaxation energy λ, where the two are within twofold. A capture is inverted if it releases more than the final charge's relaxation energy. Light's energies are vertical ones, between the level and that band's edge. They're given where they lie in the gap and both charges keep the carrier on the defect, and don't show that it glows. A width is at half height, for a Gaussian. It takes one vibration along the line for all those in the cell, and so is narrower than they would give wherever soft and stiff ones both take part. A cross-section is for direct capture by many phonons alone, into one final structure, and is the coefficient over √(3kT/m), with the density-of-states mass. It leaves out capture through excited or hydrogen-like states, other vibrations, Auger capture and light, so a real one can be far larger. The carrier is taken to be in its band, though many oxides trap holes by themselves. A host's atom between the sites, with an empty site beside it, has sometimes just swung aside by about 1 Å, with its bonds whole. A small v is a vacancy.", "notes_with_values_in_HSE06_unless_they_name_another_method": ["Some of these results are doubtful; see the notes after them."], "band_gap_eV": {"HSE06": 2.23, "DD-r²SCAN": 2.6, "HISS": 2.75, "r²SCAN": 1.72}, "level_above_valence_band_eV": {"HSE06": 0.08, "DD-r²SCAN": 0.08, "HISS": 0.09, "r²SCAN": -0.09}, "distance_between_the_minima_u½Å": {"HSE06": 0.62, "DD-r²SCAN": 0.56, "HISS": 0.81, "r²SCAN": 0.34}, "longest_move_of_an_atom_Å": {"HSE06": 0.1, "DD-r²SCAN": 0.09, "HISS": 0.14, "r²SCAN": 0.03}, "part_of_each_relaxation_energy_from_ions_beyond_the_cell_eV": 0.08, "states": [{"charge": 1, "net_spin_μB": 1, "structure_in_HSE06": "A 4-fold site of Si is empty.", "relaxation_is_a_rough_one_from_an_extended_curve_in": "DD-r²SCAN, HISS and r²SCAN", "relaxation_energy_eV": {"HSE06": 0.19, "DD-r²SCAN": 0.17, "HISS": 0.32, "r²SCAN": 0.12}, "phonon_energy_meV": {"HSE06": 53, "DD-r²SCAN": 51, "HISS": 59, "r²SCAN": 53}, "Huang_Rhys_factor": {"HSE06": 2.7, "DD-r²SCAN": 2.4, "HISS": 4.7, "r²SCAN": 1.3}}, {"charge": 0, "net_spin_μB": 0, "structure_in_HSE06": "A 4-fold site of Si is empty.", "relaxation_energy_eV": {"HSE06": 0.25, "DD-r²SCAN": 0.23, "HISS": 0.39, "r²SCAN": 0.13}, "phonon_energy_meV": {"HSE06": 61, "DD-r²SCAN": 62, "HISS": 62, "r²SCAN": 62}, "Huang_Rhys_factor": {"HSE06": 3.4, "DD-r²SCAN": 3.0, "HISS": 5.6, "r²SCAN": 1.5}}], "electron_capture": {"reaction": "v_Si(+1) + e⁻ → v_Si(0)", "centre": "attractive", "energy_released_eV": {"HSE06": 2.15, "DD-r²SCAN": 2.53, "HISS": 2.66, "r²SCAN": 1.82}, "barrier_rests_on_an_extended_curve_in": "HSE06 and DD-r²SCAN", "barrier_on_the_curves_eV": {"HSE06": "over 2.5", "DD-r²SCAN": "over 2.5", "HISS": "over 2.5", "r²SCAN": "over 2.5"}, "Marcus's_barrier_eV": {"HSE06": "over 2.5", "DD-r²SCAN": "over 2.5", "HISS": "over 2.5", "r²SCAN": "over 2.5"}, "emitted_light_eV": {"HSE06": 1.9, "DD-r²SCAN": 2.3, "HISS": 2.27, "r²SCAN": 1.68}, "its_width_at_0_K_eV": {"HSE06": 0.35, "DD-r²SCAN": 0.34, "HISS": 0.41, "r²SCAN": 0.27}, "doubts_on_the_cross_section": "In HSE06 the capture releases over three times its relaxation energy, where one vibration gives far too little, and other routes usually take over. An attractive centre often captures much faster through its hydrogen-like states.", "direct_multiphonon_cross_section_at_300_K_cm²": {"HSE06": "under 1e-24", "DD-r²SCAN": "under 1e-24", "HISS": "under 1e-24", "r²SCAN": "under 1e-24"}, "in_HSE06": {"coupling_eV_per_u½Å": 0.0045, "coupling_taken_at": "v_Si(0)", "Sommerfeld_factor_at_300_K": 8.8}}, "hole_capture": {"reaction": "v_Si(0) + h⁺ → v_Si(+1)", "centre": "neutral", "energy_released_eV": {"HSE06": 0.08, "DD-r²SCAN": 0.08, "HISS": 0.09, "r²SCAN": -0.09}, "barrier_rests_on_an_extended_curve_in": "DD-r²SCAN", "barrier_on_the_curves_eV": {"HSE06": 0.02, "DD-r²SCAN": 0.01, "HISS": 0.05, "r²SCAN": 0.1}, "Marcus's_barrier_eV": {"HSE06": 0.02, "DD-r²SCAN": 0.02, "HISS": 0.05, "r²SCAN": 0.1}, "absorbed_light_that_frees_the_carrier_eV": {"HSE06": 0.33, "DD-r²SCAN": 0.3, "HISS": 0.48}, "direct_multiphonon_cross_section_at_300_K_cm²": {"HSE06": 1.3e-14, "DD-r²SCAN": 1.3e-14, "HISS": 5.6e-15, "r²SCAN": 4.8e-17}, "its_range_among_the_hybrids_in_decades": 0.4, "in_HSE06": {"coupling_eV_per_u½Å": 0.084, "coupling_taken_at": "v_Si(+1)", "Sommerfeld_factor_at_300_K": 1.0, "coefficient_at_300_K_cm³_per_s": 1.1e-07, "cross_section_cm²": {"150 K": 1.9e-14, "450 K": 9.5e-15}, "its_activation_energy_near_300_K_eV": -0.02}}, "agreement_between_methods": {"the_level_lies": {"in the gap's lower half": "HSE06, DD-r²SCAN and HISS", "outside the gap": "r²SCAN"}, "the_lower_barrier_on_the_curves_is": {"the hole's": "HSE06, DD-r²SCAN, HISS and r²SCAN"}, "the_electron's_capture_is": {"inverted": "HSE06, DD-r²SCAN, HISS and r²SCAN"}, "the_hole's_capture_is": {"not inverted": "HSE06, DD-r²SCAN, HISS and r²SCAN"}, "range_of_λ_among_the_hybrids_as_percent_of_its_mean": 61}, "atoms_in_HSE06": {"orbital_that_takes_the_carrier": "By Löwdin's projections at x = 0.5 and one k-point, which can make like atoms differ, it has 39% on C4 (mostly p) and 20% on C1 (mostly p), and 10% on the half of the atoms that is furthest from the defect.", "bonds_and_near_distances_that_change_most_Å_from_+1_to_0": ["C3–C4 3.492 → 3.409", "C4–C2 3.491 → 3.409", "C4–C1 3.487 → 3.427", "Si2–C4 1.873 → 1.845", "Si5–C5 1.903 → 1.881", "C1–Si1 1.865 → 1.845", "C4–Si3 1.869 → 1.851", "C4–Si4 1.869 → 1.851", "C6–Si6 1.901 → 1.883"], "shortest_distances_between_a_vacancy's_neighbours_Å": ["C–C 3.40 → 3.41 (3.08 in the perfect crystal)", "C–C 3.40 → 3.41 (3.08 in the perfect crystal)", "C–C 3.42 → 3.43 (3.08 in the perfect crystal)", "C–C 3.49 → 3.41 (3.08 in the perfect crystal)", "C–C 3.49 → 3.41 (3.08 in the perfect crystal)", "C–C 3.49 → 3.43 (3.08 in the perfect crystal)"], "columns": "atom | place at x = 0, in Å from the defect's middle | move to x = 1, in Å | moments at x = 0 and 1, in μB | Bader charges likewise", "nearest_atoms": ["C1 | 1.21 -1.20 -1.20 | -0.01 -0.01 -0.01 | -0.41 -0.56 | -2.15 -2.24", "C2 | -1.19 1.21 -1.21 | -0.01 0.00 0.00 | 0.54 0.56 | -2.23 -2.24", "C3 | -1.19 -1.21 1.21 | -0.01 0.00 0.00 | 0.54 0.56 | -2.23 -2.24", "C4 | 1.27 1.26 1.26 | -0.07 -0.05 -0.05 | -0.08 -0.56 | -1.98 -2.24", "Si1 | -0.03 -2.19 -2.19 | 0.01 0.00 0.00 | -0.03 -0.05 | 2.86 2.87", "Si2 | -0.05 2.20 2.20 | 0.03 -0.01 -0.01 | 0.00 -0.05 | 2.86 2.87", "Si3 | 2.21 2.21 -0.05 | -0.02 -0.02 0.04 | -0.01 -0.05 | 2.86 2.87", "Si4 | 2.21 -0.05 2.21 | -0.02 0.04 -0.02 | -0.01 -0.05 | 2.86 2.87", "C5 | 1.10 3.27 3.27 | -0.01 0.01 0.01 | 0.01 -0.03 | -2.77 -2.83", "C6 | 3.28 3.28 1.10 | 0.00 0.00 -0.01 | 0.00 -0.03 | -2.78 -2.83", "Si5 | -0.01 4.37 4.37 | 0.01 0.00 0.00 | 0.00 -0.01 | 2.85 2.85", "Si6 | 4.37 4.37 -0.01 | -0.01 -0.01 0.01 | 0.00 -0.01 | 2.85 2.85"]}, "curves_in_HSE06": {"columns": "x | Q in u½Å | the cell's energy in eV above its own minimum, of v_Si(+1) | of v_Si(0). Brackets mark a point that the curve leaves out, as one charge's electrons are changing their state there or before it, and a dash one that wasn't obtained.", "points": ["-4.03 | -2.48 | 2.601 | (4.125)", "-3.01 | -1.86 | 1.409 | 2.685", "-2.04 | -1.25 | 0.618 | 1.554", "-1.07 | -0.66 | 0.161 | 0.724", "0.00 | 0.00 | 0.000 | 0.168", "0.25 | 0.15 | 0.008 | 0.095", "0.50 | 0.31 | 0.030 | 0.042", "0.75 | 0.46 | 0.064 | 0.010", "1.00 | 0.62 | 0.110 | 0.000", "1.91 | 1.18 | (0.380) | 0.138", "2.91 | 1.80 | (0.864) | 0.593", "3.96 | 2.44 | – | 1.388", "5.10 | 3.14 | – | 2.579"]}, "repeats": {"HSE06_in_90_sites_at_one_k_point": {"level_above_valence_band_eV": 0.11, "distance_u½Å": 0.54, "relaxation_energies_eV": [0.2, 0.24], "barriers_eV": {"electron": "over 2.5", "hole": 0.01}, "sum_of_that_cell's_own_two_relaxation_energies_at_those_structures_eV": {"HSE06 in our DFT code": 0.215, "HSE06 in VASP 6.6.1, at 600 eV": 0.214, "the RPA on HSE06's orbitals, in our DFT code, for which one k-point is rough, above all in a narrow gap": 0.223}}, "HSE06_in_512_sites_at_one_k_point": {"note": "A relaxation energy is a rough one, from an extended curve.", "level_above_valence_band_eV": 0.09, "distance_u½Å": 0.58, "relaxation_energies_eV": [0.16, 0.21], "barriers_eV": {"electron": "over 2.5", "hole": 0.01}, "cross_sections_at_300_K_cm²": {"electron": "under 1e-24", "hole": 1.6e-14}}, "hole's_barrier_in_HSE06_by_a_search_in_all_coordinates_eV": "0.02"}, "host_crystal": {"primitive_cell_Å": ["2.1783 -2.1783 0.0000", "-2.1783 0.0000 -2.1783", "2.1783 2.1783 0.0000"], "supercell_matrix": [[-3, 0, 3], [-3, 0, -3], [-3, -6, -3]], "nearest_image_Å": 13.1, "means_over_directions_in_r²SCAN": {"optical_permittivity": 6.55, "static_permittivity": 9.86, "mean_longitudinal_optical_phonon_meV": 121}, "masses_of_one_band_and_valley_in_HSE06": {"electron": {"density_of_states": 0.32, "harmonic_mean": 0.28}, "hole": {"density_of_states": 1.7, "harmonic_mean": 0.46}}}, "notes_on_the_results": {"notes_with_values_in_HSE06_unless_they_name_another_method": ["The search for starts, in HSE06 or r²SCAN, met a state well under its own lowest v_Si(+1), at this charge or another, in which the host had rearranged further or another defect had formed. That state wasn't taken as a start.", "v_Si(+1) has opposed moments, and may be a broken-symmetry stand-in for its true spin state.", "In the search for starts v_Si(0) had another spin within 0.1 eV, so its spin is undecided.", "v_Si(0) has opposed moments, and may be a broken-symmetry stand-in for its true spin state.", "In r²SCAN the level lies outside the gap, so one of the two charges would give up its carrier to a band.", "In r²SCAN part of the carrier's orbital lies far from the defect's middle, so its values may depend on the cell's size."]}, "run_times": ["HSE06 relaxation and search for lower electronic states in our DFT code, 3 runs (215 atoms): 35 to 52 s each on one H200.", "HSE06 in our DFT code: both charges' relaxations, the points of both curves, and the searches for lower electronic states, 3 runs (89 to 511 atoms): 70 to 531 s each on one H200.", "HSE06 relaxation of the perfect supercell, and band edges in the primitive cell, in our DFT code, 3 runs (90 to 512 atoms): 11 to 16 s each on one H200.", "HSE06 electron–phonon couplings with the band edges in our DFT code, 2 runs (215 to 511 atoms): 180 to 474 s each on one H200.", "DD-r²SCAN in our DFT code: both charges' relaxations, the points of both curves, and the searches for lower electronic states (215 atoms): 348 s on one H200.", "DD-r²SCAN relaxation of the perfect supercell, and band edges in the primitive cell, in our DFT code (216 atoms): 19 s on one H200.", "HISS in our DFT code: both charges' relaxations, the points of both curves, and the searches for lower electronic states (215 atoms): 334 s on one H200.", "HISS relaxation of the perfect supercell, and band edges in the primitive cell, in our DFT code (216 atoms): 27 s on one H200.", "r²SCAN in our DFT code: both charges' relaxations, the points of both curves, and the searches for lower electronic states (215 atoms): 827 s on 32 vCPUs (AMD EPYC).", "r²SCAN relaxation of the perfect supercell, and band edges in the primitive cell, in our DFT code (216 atoms): 22 s on 32 vCPUs (AMD EPYC).", "HSE06 search for the two states' crossing in all coordinates, in our DFT code, 2 runs (215 atoms): 308 to 2,269 s each on one H200.", "two points in the RPA on HSE06's orbitals in our DFT code, in the small cell, 2 runs (89 atoms): 147 to 156 s each on one H200."]}